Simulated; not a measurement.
{"formula": "Ba3SbN", "space_group": "P6_3/mmc", "property": "pair of antisites", "of": {"defect": "Ba and Sb on each other's sites", "charge": 0}, "method": {"name": "r²SCAN+rVV10 supercell, relaxed in a fixed cell", "program": "dft", "known_error": "It wasn't checked against measurement; in our tests larger cells changed it by up to 0.52 eV, and may change it by more where the two atoms aren't neighbours or leave their sites."}, "notes": ["Two nearby atoms of unlike elements, from among Ba and Sb, were exchanged in a supercell of 60 atoms that repeats every 13.0 Å, and all atoms were relaxed in the fixed cell.", "Only the neutral defect was calculated, though in a crystal with a gap a charged one may cost less.", "The values leave out spin–orbit coupling.", "The remaining notes are on the crystal's structure and ground state.", "Without spin–orbit coupling, a narrow gap in r²SCAN+rVV10 of a compound of Sb, Te, Hg or Tl can be too wide as well as too narrow."], "caution": "The crystal's structure or ground state is in some doubt; see the notes after the results.", "values": {"energy_to_exchange_two_nearby_atoms_eV": 6.3}, "structure": {"cell": {"a": 7.529, "c": 6.627}, "sites": [["Ba", "6h", 0.8396, 0.6792, 0.25], ["Sb", "2c", "1/3", "2/3", 0.25], ["N", "2a", 0, 0, 0]], "relaxed_in": "r²SCAN+rVV10", "starting_structure": "a calculated one from the Materials Project"}, "ground_state": {"method": "r²SCAN+rVV10", "program": "dft", "energy_above_hull_meV_per_atom": 0, "magnetic_order": "none"}, "notes_on_the_results": {"notes": ["The cheapest pair is Ba–Sb (3.77 Å), whose exchange takes 6.30 eV.", "The mean distance to the atoms that were nearest to each site goes from 2.67 to 2.16 Å with Sb on Ba's site (2 N) and from 3.89 to 3.97 Å with Ba on Sb's site (1 Sb and 11 Ba, which end at 3.46 to 4.36 Å). Those atoms are each site's nearest before the swap, and needn't be so afterwards. The distances that shorten by 0.4 Å or more, to under 3.6 Å, are 2 N–Sb from 2.67 to 2.16 Å. One Sb atom moves by 0.8 Å.", "The crystal's gap in r²SCAN+rVV10 is 1.05 eV, and the swap leaves 4.0 electrons in it, about 0.5 eV above the valence band (from 0.1 to 0.7 eV in this cell).", "A learned potential (PET-OMat) gave DFT its first guesses, and found no other low minimum by pushing the atoms around this pair, leaving aside any in which it goes back. Also relaxed: Ba–Sb (4.01 Å), 0.56 eV higher.", "The remaining notes are on the crystal's structure and ground state.", "Learned potentials relaxed some other structures of this formula and put them higher, and DFT didn't calculate them, so one may still be lower."]}, "run_times": {"this_property": ["The learned potential PET-OMat, relaxations of a supercell with an antisite pair (60 atoms, 2 defect positions): 43 s on 16 vCPUs (AMD EPYC).", "r²SCAN+rVV10 relaxation in a fixed cell, 6 runs (60 atoms, 2×2×2 k-mesh): from 57 s (6 steps) to 3.9 min (spin-polarised, 8 steps) on 16 vCPUs (AMD EPYC), summing to 12 min.", "r²SCAN+rVV10 single point, 5 runs (60 atoms, 2×2×2 k-mesh, spin-polarised): 63 s to 2.2 min each on 16 vCPUs (AMD EPYC), summing to 7.6 min.", "r²SCAN+rVV10 single point (10 atoms, 48 k-points): 9 s on 4 vCPUs (AMD EPYC).", "Together these used 5.5 vCPU-hours.", "Its runs, timed or not, include those on the perfect crystal."]}}